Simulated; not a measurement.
{"formula": "Ag2Ni2AsO6", "space_group": "C2/m", "property": "magnetic ground state among collinear orders", "method": {"name": "r²SCAN+U (U = 2.4 eV on Ni)", "program": "dft", "known_error": "On oxides and halides with a U in our tests, it told rightly whether a magnet has a net moment or is an antiferromagnet in 158 of 184, missed measured ordered moments by 0.3 μB on average, and gave an order to 10 of 11 that really have none. Its competing phases and elements may have used one too. Put on one zero, their energies agreed within 0.13 meV per atom in nine of ten, but about one magnetic run in fifty ended in another state."}, "notes": ["The moments are spins alone, and a site's is that within a sphere whose radius is about 0.4 of its atom's shortest bond.", "The polarisation is averaged over about 0.1 eV."], "caution": "Some of these results are doubtful; see the notes after them.", "structure": {"cell": {"a": 5.047, "b": 8.85, "c": 5.951, "beta": 90.41}, "sites": [["Ag", "4g", 0, 0.1592, 0], ["Ni", "4h", 0, 0.3362, 0.5], ["As", "2c", 0, 0, 0.5], ["O", "4i", 0.2995, 0, 0.6684], ["O", "8j", 0.1524, 0.1544, 0.3296]], "relaxed_in": "r²SCAN+U (U = 2.4 eV on Ni)", "starting_structure": "a calculated one from the Alexandria database"}, "values": {"magnetic_order": "ferromagnetic", "kind_of_order_is_decided_in_this_method": false, "net_moment_μB_per_formula_unit": 3.0, "magnetisation_T": 0.26, "site_moments_μB": {"Ag": -0.1, "Ni": 1.56}, "spin_polarisation_at_fermi_level_percent": 100, "whole_band_gap_of_the_insulating_spin_eV": 2.15, "list_of_orders": [{"order": "parallel spins", "energy_meV_per_magnetic_atom": 0}, {"order": "spins opposed in none of the Ni–Ni pairs at 2.90 Å, all at 2.95 Å, none at 5.05 Å and none at 5.95 Å", "energy_meV_per_magnetic_atom": 0.6}, {"order": "spins opposed in none of the Ni–Ni pairs at 2.90 Å, half at 2.95 Å, none at 5.05 Å and 1/3 at 5.95 Å", "energy_meV_per_magnetic_atom": 2.1}, {"order": "spins opposed in none of the Ni–Ni pairs at 2.90 Å, all at 2.95 Å, none at 5.05 Å and 2/3 at 5.95 Å", "energy_meV_per_magnetic_atom": 5.7}, {"order": "spins opposed in all of the Ni–Ni pairs at 2.90 Å, all at 2.95 Å, none at 5.05 Å and 1/3 at 5.95 Å", "energy_meV_per_magnetic_atom": 45}]}, "ground_state": {"method": "r²SCAN+U", "program": "dft", "energy_above_hull_meV_per_atom": 30}, "notes_on_the_results": {"notes": ["By their coarse meshes of k-points, the list's energies can be several meV off.", "The magnetic order is undecided, since the lowest states are too close to rank with confidence. One of them has opposed spins and no net moment, and the values are for another.", "No state is clearly lower than this one, of those found from 16 collinear starts. The list's distances and energies, per Ni, are from rougher runs with fewer k-points, on the structure relaxed from parallel spins. With the two compared states relaxed and with the full k-points, the best other state lies 0.2 meV per Ni lower. That is so slight that parallel spins are shown by convention. The list leaves out further states, from +18.1 up.", "The electrons with a U may settle in several states, and this is the lowest that a search found in this cell.", "The ground state's Fermi level lies about 0.6 eV below a gap of about 1.3 eV, with 1 hole between them for every 11 atoms. It is a half-metal, with its gap in the minority spin.", "The crystal comes out as a metal with its U, which suits insulators: a U favours moments, and an order of charges or orbitals that would open a gap can be missed."]}}